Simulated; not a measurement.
{"formula": "MoO3", "space_group": "P6/mmm", "property": "shifts of the vibrations at Γ with pressure", "method": {"name": "harmonic modes at Γ, from force constants by perturbation theory in r²SCAN, in cells with 1% less and more volume, with the shape and atoms relaxed", "program": "The DFT code, with our own scripts for the modes and their slopes", "known_error": "In our tests on 14 insulators without moments, half of 62 measured slopes, all under 10 cm⁻¹ per GPa, were met within 0.4, and nine in ten within 1.1."}, "notes": ["A Grüneisen parameter is −d ln ν/d ln V, and a slope is that times the frequency over the bulk modulus, both at zero pressure and 0 K.", "A line whose frequency is imaginary or zero is given no shift.", "In our tests, two codes' Grüneisen parameters differed by up to 0.15 for lines above 170 cm⁻¹, and mostly by up to 0.4 for those from 90 to 150, and none under 90 was compared. For a line near 90 cm⁻¹ that pressure softens fast, they were −5.9 and −4.4.", "Polar modes are taken at their transverse frequencies.", "A negative frequency is an imaginary one."], "caution": "Some of these results are doubtful; see the notes after them.", "structure": {"cell": {"a": 7.375, "c": 3.79}, "sites": [["Mo", "3f", 0.5, 0, 0], ["O", "3g", 0.5, 0, 0.5], ["O", "6l", 0.2149, 0.4298, 0]], "relaxed_in": "r²SCAN", "starting_structure": "a calculated one from the Alexandria database"}, "values": {"highest_mode_slope_cm-1_per_GPa": null, "highest_mode_gruneisen_parameter": null, "least_gruneisen_parameter_of_modes_from_50_cm-1": null, "modes": [{"frequency_cm-1": -472, "symmetry": "A2u", "allowed_in": "infrared", "gruneisen_parameter": null, "slope_cm-1_per_GPa": null, "kinetic_energy_and_motion": "O 68%, Mo 32%; stretches Mo–O"}, {"frequency_cm-1": -403, "symmetry": "E1u", "allowed_in": "infrared", "gruneisen_parameter": null, "slope_cm-1_per_GPa": null, "kinetic_energy_and_motion": "O 65%, Mo 35%; stretches Mo–O"}, {"frequency_cm-1": -348, "symmetry": "E2u", "allowed_in": "neither Raman nor infrared", "gruneisen_parameter": null, "slope_cm-1_per_GPa": null, "kinetic_energy_and_motion": "Mo 61%, O 39%; stretches Mo–O"}, {"frequency_cm-1": -347, "symmetry": "B1u", "allowed_in": "neither Raman nor infrared", "gruneisen_parameter": null, "slope_cm-1_per_GPa": null, "kinetic_energy_and_motion": "O 50%, Mo 50%; stretches Mo–O"}, {"frequency_cm-1": 76, "symmetry": "B1u", "allowed_in": "neither Raman nor infrared", "gruneisen_parameter": null, "slope_cm-1_per_GPa": null, "kinetic_energy_and_motion": "O 52%, Mo 48%"}, {"frequency_cm-1": 129, "symmetry": "E2u", "allowed_in": "neither Raman nor infrared", "gruneisen_parameter": null, "slope_cm-1_per_GPa": null, "kinetic_energy_and_motion": "O 66%, Mo 34%"}, {"frequency_cm-1": 202, "symmetry": "E1u", "allowed_in": "infrared", "gruneisen_parameter": null, "slope_cm-1_per_GPa": null, "kinetic_energy_and_motion": "O 69%, Mo 31%"}, {"frequency_cm-1": 245, "symmetry": "B2u", "allowed_in": "neither Raman nor infrared", "gruneisen_parameter": null, "slope_cm-1_per_GPa": null, "kinetic_energy_and_motion": "O 84%, Mo 16%"}, {"frequency_cm-1": 285, "symmetry": "E1u", "allowed_in": "infrared", "gruneisen_parameter": null, "slope_cm-1_per_GPa": null, "kinetic_energy_and_motion": "O 99%"}, {"frequency_cm-1": 323, "symmetry": "E1g", "allowed_in": "Raman", "gruneisen_parameter": null, "slope_cm-1_per_GPa": null, "kinetic_energy_and_motion": "O 100%"}, {"frequency_cm-1": 328, "symmetry": "E2g", "allowed_in": "Raman", "gruneisen_parameter": null, "slope_cm-1_per_GPa": null, "kinetic_energy_and_motion": "O 100%"}, {"frequency_cm-1": 332, "symmetry": "B1g", "allowed_in": "neither Raman nor infrared", "gruneisen_parameter": null, "slope_cm-1_per_GPa": null, "kinetic_energy_and_motion": "O 100%"}, {"frequency_cm-1": 390, "symmetry": "B2u", "allowed_in": "neither Raman nor infrared", "gruneisen_parameter": null, "slope_cm-1_per_GPa": null, "kinetic_energy_and_motion": "O 97%"}, {"frequency_cm-1": 432, "symmetry": "E2u", "allowed_in": "neither Raman nor infrared", "gruneisen_parameter": null, "slope_cm-1_per_GPa": null, "kinetic_energy_and_motion": "O 95%; stretches Mo–O"}, {"frequency_cm-1": 442, "symmetry": "E1u", "allowed_in": "infrared", "gruneisen_parameter": null, "slope_cm-1_per_GPa": null, "kinetic_energy_and_motion": "O 53%, Mo 47%"}, {"frequency_cm-1": 450, "symmetry": "B2u", "allowed_in": "neither Raman nor infrared", "gruneisen_parameter": null, "slope_cm-1_per_GPa": null, "kinetic_energy_and_motion": "Mo 80%, O 20%"}, {"frequency_cm-1": 480, "symmetry": "A1g", "allowed_in": "Raman", "gruneisen_parameter": null, "slope_cm-1_per_GPa": null, "kinetic_energy_and_motion": "O 100%"}, {"frequency_cm-1": 495, "symmetry": "B1u", "allowed_in": "neither Raman nor infrared", "gruneisen_parameter": null, "slope_cm-1_per_GPa": null, "kinetic_energy_and_motion": "O 98%; stretches Mo–O"}, {"frequency_cm-1": 520, "symmetry": "A2u", "allowed_in": "infrared", "gruneisen_parameter": null, "slope_cm-1_per_GPa": null, "kinetic_energy_and_motion": "O 98%; stretches Mo–O"}, {"frequency_cm-1": 535, "symmetry": "E1u", "allowed_in": "infrared", "gruneisen_parameter": null, "slope_cm-1_per_GPa": null, "kinetic_energy_and_motion": "O 80%, Mo 20%"}, {"frequency_cm-1": 567, "symmetry": "A2g", "allowed_in": "neither Raman nor infrared", "gruneisen_parameter": null, "slope_cm-1_per_GPa": null, "kinetic_energy_and_motion": "O 100%; stretches Mo–O"}, {"frequency_cm-1": 927, "symmetry": "E2g", "allowed_in": "Raman", "gruneisen_parameter": null, "slope_cm-1_per_GPa": null, "kinetic_energy_and_motion": "O 100%; stretches Mo–O"}], "bulk_modulus_GPa": 176, "percent_change_of_axes_for_1_percent_of_volume": {"a": 0.36, "c": 0.28}}, "ground_state": {"method": "r²SCAN", "program": "dft", "energy_above_hull_meV_per_atom": 111, "magnetic_order": "none"}, "notes_on_the_results": {"notes": ["An imaginary frequency means that in r²SCAN the crystal would distort along that vibration. Moving the atoms along the vibration at 472i cm⁻¹ would lower the space group to P6mm.", "No shift counts as a value, since the structure is unstable as calculated.", "Its harmonic spectrum, by frozen waves, has a mode of 463i cm⁻¹ at Γ, so the crystal may distort at 0 K, and all of this is for the undistorted structure.", "The remaining notes are on the crystal's structure and ground state.", "The crystal lies 111 meV per atom above another structure of this formula, one from the Materials Project in space group P2_1/c.", "Another structure of this formula, a measured one (COD 9014987) in space group Pnma, lies 83 meV per atom below the crystal.", "In r²SCAN, a gap as narrow as this crystal's is often half the real one, or less."]}, "run_times": {"this_property": ["r²SCAN relaxation in a fixed cell, 5 runs (12 atoms, 250 k-points): from 6 s (1 step) to 8 s (3 steps) on 16 vCPUs (AMD EPYC), summing to 35 s.", "r²SCAN DFPT Γ-point phonons with their ground state, 3 runs (12 atoms, 200 k-points): 34 to 46 s each on 16 vCPUs (Intel Xeon), summing to 2.0 min.", "Together these used 41 vCPU-minutes."]}}